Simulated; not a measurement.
{"property": "core-level binding energies and their shifts (XPS)", "surface": "fluorinated monoclinic HfO₂(-111), with 18.3 F per nm²", "species": "ZrCp(NMe2)3 ((cyclopentadienyl)tris(dimethylamido)zirconium), adsorbed whole. 1 of its N is bonded to 1 Hf of the surface; its Zr is bonded to 1 F of the surface. Within the slab 3 Hf–O and 2 Hf–F bonds opened and 1 Hf–F bond formed.", "structure_from": "r²SCAN+rVV10 in our DFT code relaxed it, after a search with a learned potential. It's the lowest structure found in which the adsorbate stays whole, and its reactions, which may lead lower, weren't searched for. In that functional it lies at -1.94 eV from the clean slab and the free adsorbate.", "series": ["Core levels after adsorption of compounds of Zr on fluorinated monoclinic HfO₂(-111), with 18.3 F per nm², changing the ligands", "Core levels after adsorption of ZrCp(NMe2)3 on fluorinated crystalline oxides, changing the oxide", "Core levels after adsorption of ZrCp(NMe2)3 on monoclinic HfO₂(-111), changing how the surface is ended"], "slab": "The slab was cut from the bulk crystal, with 3 trilayers, of which the lowest is held. Some of the top layer's O were each exchanged for two F, at places that were sought with the learned potential PET-MAD and ranked in r²SCAN+rVV10. That layer is an oxyfluoride, with about a quarter of the F below the surface. Its back has the same ending, which is held too. Here its cell has 48 F, 36 Hf, 48 O, Zr, 11 C, 23 H and 3 N in all, on 1.31 nm², which makes 0.76 of the added species per nm². The clean face is metastable, as a rearranged form of a slab of 132 atoms lies about 2.0 eV lower in r²SCAN+rVV10.", "definition": "A binding energy is the energy that takes one electron out of that atom's core shell, with the other electrons relaxed and the nuclei held, as in the main line of an X-ray photoelectron spectrum (XPS). It counts from the clean face's vacuum level, with the substrate's own lines held where they are on the clean face, as spectra are aligned in practice. A measured spectrum counts from the sample's Fermi level, and so lies several eV lower, so it's the distances between the lines here, the substrate's included, that compare with one. A shift is this line less the other, so that a positive one is a higher binding energy. Its initial-state part is the change in the depth of the shell's Kohn–Sham level without a hole, and its final-state part is the rest, which is negative where the hole is better screened. Satellites, multiplets and vibrations are left out.", "method": "Plane-wave PAW DFT in VASP 6.6.1, in r²SCAN, HSE06 and PBEsol, all on that one structure, with a cutoff of 450 eV, real-space projectors, Gaussian smearing of 0.05 eV, the Γ point, and the Coulomb kernel cut off across the vacuum. The PAW files are F, Hf_sv_GW, O, Zr_sv, C, H and N_GW. Each energy is the difference of two self-consistent total energies, with and without the hole (ΔSCF). The hole is spherical and has no spin, and the rest of the core is frozen. The runs have no spin. The electron leaves the slab. Our own classical correction turns the thin slab, with a hole in every cell, into a thick solid with one hole. It treats the hole as a charge in a layered dielectric (after Komsa and Pasquarello, Phys. Rev. Lett. 110, 095505, 2013), whose permittivity is the slab's own answer to a field in r²SCAN. With a hole the bands' fillings are held, with few or no empty bands, so VASP's warnings of too few bands and of their order are expected. The energy is minimised until a step gains under 3 meV, or for at most 16 steps (twice, if those still gain over 30), in PBEsol from the ground state's orbitals, and then in each other functional from the last one's. That aims at the state which grows out of the ground state, though where the hole pulls an empty level down, electrons can drift into it. Charges are Bader's, from critic2, and count the hole's own. They're only a rough guide to a shift, since a hole makes its atom's basin swell, and the border between two atoms of one element moves easily. So a species' gain of Bader electrons overstates what the hole draws from the slab, most of all where its atom is bonded to the surface. A bond here is a distance within about 0.4 Å of the sum of two covalent radii.", "scale": "The calculation gives only differences, so each functional is made to match one measured line of each element, which no shift depends on: Zr 3d5/2 at 178.8 eV from the Fermi level in zirconium (as given by the X-Ray Data Booklet), with HSE06 made to match r²SCAN on ZrCl4 gas instead; N 1s at 405.52 eV in NH3 gas (as given by Jana and Herbert, 2023); C 1s at 290.84 eV in CH4 gas (as given by Wang and Chong, 2025); Hf 4f7/2 at 14.2 eV from the Fermi level in hafnium (as given by the X-Ray Data Booklet), with HSE06 made to match r²SCAN on HfCl4 gas instead; F 1s at 694.31 eV in HF gas (as given by Beach, 1985); O 1s at 539.9 eV in H2O gas (as given by Ozaki et al., 2016). ", "known_errors": "Our lab check was on OH, water and small molecules on oxides, half of them on TiO₂. r²SCAN missed 14 measured shifts between two lines of one element in one sample by 0.30 eV on average, or 11% of their mean size (HSE06 by 0.31 eV and PBEsol by 0.29 eV), and by 1.1 at most, and had the right sign in 14 of the 14 of 0.2 eV or more. It missed 4 distances between lines of unlike elements by 0.34 eV on average, or 0.16% (HSE06 by 0.26 eV and PBEsol by 0.53 eV), and by 0.5 at most. That met our own marks. It had no case like this one, with such a species on this sort of substrate, so these values' errors may be larger. A transition metal's own line in a compound is less sure: r²SCAN missed 6 measured shifts of Ti, Cr, Fe and Co between gases by 0.45 eV on average, or 18% (HSE06 by 0.30 eV). The scale of Zr and Hf is set in a metallic crystal, and carries over to other materials less well. On such scales r²SCAN's binding energies of gases were off from measurements by -0.1 to +0.1 eV for Sn, -1.2 to -0.3 eV for Ti, -1.1 to -0.3 eV for Cr, +0.3 to +0.4 eV for Fe and +0.2 to +0.9 eV for Co (at most 0.3%), and no other element was tested. A distance between such a line and another element's has that error too, and shifts between like compounds should be surer. On the molecules by which we chose the PAW files, r²SCAN's shifts differed on average from those of all-electron PySCF, whose whole core relaxes, by 0.05 eV for Zr (2%; 4 molecules; 0.05 eV in the final-state part alone), 0.04 eV for N (1%; 8 molecules; 0.02 eV in the final-state part alone), 0.05 eV for C (1%; 10 molecules; 0.03 eV in the final-state part alone), 0.04 eV for Hf (2%; 3 molecules; 0.25 eV in the final-state part alone), 0.03 eV for F (3%; 8 molecules; 0.01 eV in the final-state part alone) and 0.03 eV for O (2%; 8 molecules; 0.05 eV in the final-state part alone). In tests on a few insulators and semiconductors, a line moved by 0.03 eV on average and 0.16 at most with the holes twice as far apart, at the same coverage (21 holes, in PBEsol); by 0.03 eV on average and 0.10 at most with a thicker slab (9 holes, in PBEsol); by 0.01 eV on average and 0.08 at most with a finer k-mesh (15 holes, in PBEsol); by 0.03 eV on average and 0.13 at most with a cutoff of 600 eV and exact projectors (9 holes, in r²SCAN). Between our thin slabs of one compound, the distance of the substrate's own lines from each other varies by up to about 0.4 eV (0.7 in SrTiO₃). No shift of a surface species from a free molecule was checked against measurements, and such a one also has the error of the face's vacuum level. The lines are for this coverage, and include the field of the species in the other cells. In three PBEsol tests outside metals, a quarter of the coverage moved a line by 0.14 to 0.37 eV, or 14 to 27% of the species' change to the vacuum level. A line also depends on its structure: bonds 0.02 Å shorter moved one molecule's Hf 4f by 0.22 eV.", "doubts_on_the_structure": ["It counts as whole, but has 1 Zr–N bond stretched by over 18%, and so has gone part of the way to a reaction."], "not_calculated": "The lines of 2 further sorts of atom in or beside the species.", "substrate": {"about": "Its own lines are of a hole on one atom near the clean slab's middle, which is only 5 Å under its outermost atoms, moved by their initial-state shifts to the mean of that element's atoms there.", "binding_energy_eV": {"Hf 4f7/2": {"r²SCAN": 23.8, "HSE06": 23.9, "PBEsol": 23.3}, "O 1s": {"r²SCAN": 537.84, "HSE06": 537.95, "PBEsol": 537.83}}, "standard_deviation_of_those_atoms'_levels_in_r²SCAN_eV": {"Hf": 0.08, "O": 0.21}, "electronic_permittivity_in_the_slab's_middle_in_r²SCAN": 4.4, "change_of_the_vacuum_level_from_the_clean_face's_in_r²SCAN_eV": -2.07}, "lines": [{"line": "Zr 3d5/2", "atom": "Zr1", "which_is": "Zr in ZrCp(NMe2)3, bonded to 3 N and 5 C, and to F of the surface", "atoms_like_it_with_itself": 1, "bond_lengths_ang": {"N": [2.02, 2.07, 2.46], "C": [2.51, 2.51, 2.51, 2.53, 2.54], "surface F": [2.63]}, "height_over_the_clean_face's_outermost_heavy_atom_ang": 2.6, "binding_energy_eV": {"r²SCAN": 187.47, "HSE06": 187.44, "PBEsol": 187.13}, "shifts": [{"from": "free ZrCp(NMe2)3's Zr bonded to 3 N and 5 C", "eV": {"r²SCAN": 2.01, "HSE06": 2.05, "PBEsol": 1.94}, "initial-state_part_in_r²SCAN_eV": 2.79, "final-state_part_in_r²SCAN_eV": -0.78}], "in_r²SCAN": {"bader_charge_without_and_with_the_hole_e": [2.26, 2.14], "species'_gain_of_bader_electrons_with_the_hole": 0.11, "correction_for_the_hole's_images_already_included_eV": 3.11}}, {"line": "N 1s", "atom": "N2", "which_is": "N in ZrCp(NMe2)3, bonded to 2 C and Zr, and to Hf of the surface", "atoms_like_it_with_itself": 1, "bond_lengths_ang": {"C": [1.48, 1.49], "Zr": [2.46], "surface Hf": [2.15]}, "height_over_the_clean_face's_outermost_heavy_atom_ang": 1.5, "binding_energy_eV": {"r²SCAN": 405.41, "HSE06": 405.58, "PBEsol": 405.45}, "shifts": [{"from": "free ZrCp(NMe2)3's N bonded to 2 C and Zr (the mean of 3 such atoms, at 402.79 eV in r²SCAN, which lie from 402.59 to 402.92)", "eV": {"r²SCAN": 2.61, "HSE06": 2.77, "PBEsol": 2.46}, "initial-state_part_in_r²SCAN_eV": 3.48, "final-state_part_in_r²SCAN_eV": -0.87}], "in_r²SCAN": {"bader_charge_without_and_with_the_hole_e": [-1.3, -1.21], "species'_gain_of_bader_electrons_with_the_hole": 0.25, "correction_for_the_hole's_images_already_included_eV": 2.94}}, {"line": "C 1s", "atom": "C3", "which_is": "C in ZrCp(NMe2)3, bonded to 3 H and N", "atoms_like_it_with_itself": 6, "bond_lengths_ang": {"H": [1.09, 1.09, 1.09], "N": [1.48]}, "height_over_the_clean_face's_outermost_heavy_atom_ang": 2.0, "binding_energy_eV": {"r²SCAN": 292.21, "HSE06": 292.3, "PBEsol": 292.07}, "shifts": [{"from": "free ZrCp(NMe2)3's C bonded to 3 H and N", "eV": {"r²SCAN": 1.4, "HSE06": 1.5, "PBEsol": 1.27}, "initial-state_part_in_r²SCAN_eV": 2.31, "final-state_part_in_r²SCAN_eV": -0.91}], "in_r²SCAN": {"bader_charge_without_and_with_the_hole_e": [0.29, -0.8], "species'_gain_of_bader_electrons_with_the_hole": 0.14, "range_of_the_like_atoms'_initial-state_shifts_from_this_one_eV": [-0.58, 0.2], "correction_for_the_hole's_images_already_included_eV": 2.98}}, {"line": "N 1s", "atom": "N4", "which_is": "N in ZrCp(NMe2)3, bonded to 2 C and Zr", "atoms_like_it_with_itself": 2, "bond_lengths_ang": {"C": [1.45, 1.45], "Zr": [2.07]}, "height_over_the_clean_face's_outermost_heavy_atom_ang": 4.3, "binding_energy_eV": {"r²SCAN": 404.32, "HSE06": 404.38, "PBEsol": 404.46}, "shifts": [{"from": "free ZrCp(NMe2)3's N bonded to 2 C and Zr (the mean of 3 such atoms, at 402.79 eV in r²SCAN, which lie from 402.59 to 402.92)", "eV": {"r²SCAN": 1.53, "HSE06": 1.57, "PBEsol": 1.47}, "initial-state_part_in_r²SCAN_eV": 2.28, "final-state_part_in_r²SCAN_eV": -0.75}], "in_r²SCAN": {"bader_charge_without_and_with_the_hole_e": [-1.28, -1.21], "species'_gain_of_bader_electrons_with_the_hole": 0.11, "range_of_the_like_atoms'_initial-state_shifts_from_this_one_eV": [0.0, 0.26], "correction_for_the_hole's_images_already_included_eV": 3.2}}, {"line": "C 1s", "atom": "C5", "which_is": "C in ZrCp(NMe2)3, bonded to H, 2 C and Zr", "atoms_like_it_with_itself": 5, "bond_lengths_ang": {"H": [1.08], "C": [1.41, 1.42], "Zr": [2.51]}, "height_over_the_clean_face's_outermost_heavy_atom_ang": 3.5, "binding_energy_eV": {"r²SCAN": 291.11, "HSE06": 291.26, "PBEsol": 291.11}, "shifts": [{"from": "free ZrCp(NMe2)3's C bonded to H, 2 C and Zr", "eV": {"r²SCAN": 1.28, "HSE06": 1.31, "PBEsol": 1.21}, "initial-state_part_in_r²SCAN_eV": 2.02, "final-state_part_in_r²SCAN_eV": -0.74}], "in_r²SCAN": {"bader_charge_without_and_with_the_hole_e": [-0.17, -1.28], "species'_gain_of_bader_electrons_with_the_hole": 0.09, "range_of_the_like_atoms'_initial-state_shifts_from_this_one_eV": [-0.27, 0.12], "correction_for_the_hole's_images_already_included_eV": 3.12}}, {"line": "Hf 4f7/2", "atom": "Hf6", "which_is": "surface Hf bonded to 5 F and O, and to N of the species", "atoms_like_it_with_itself": 1, "bond_lengths_ang": {"F": [1.97, 2.03, 2.17, 2.2, 2.23], "O": [2.31], "species N": [2.15]}, "height_over_the_clean_face's_outermost_heavy_atom_ang": -0.7, "doubt": "Its energy was slow to settle, probably as electrons drifted into a level that the hole pulls down. So every functional's value may include some or all of that transfer, and a measured line may be split, or lie higher. ", "binding_energy_eV": {"r²SCAN": 25.3, "HSE06": 25.53, "PBEsol": 24.77}, "shifts": [{"from": "the substrate's own line", "eV": {"r²SCAN": 1.49, "HSE06": 1.63, "PBEsol": 1.47}, "initial-state_part_in_r²SCAN_eV": 1.28, "final-state_part_in_r²SCAN_eV": 0.21}], "in_r²SCAN": {"bader_charge_without_and_with_the_hole_e": [2.73, 2.81], "correction_for_the_hole's_images_already_included_eV": 2.86}}, {"line": "F 1s", "atom": "F7", "which_is": "surface F bonded to Hf, and to Zr of the species", "atoms_like_it_with_itself": 1, "bond_lengths_ang": {"Hf": [1.97], "species Zr": [2.63]}, "height_over_the_clean_face's_outermost_heavy_atom_ang": 0.0, "binding_energy_eV": {"r²SCAN": 692.14, "HSE06": 692.16, "PBEsol": 691.95}, "in_r²SCAN": {"bader_charge_without_and_with_the_hole_e": [-0.74, -0.02], "correction_for_the_hole's_images_already_included_eV": 2.85}}, {"line": "O 1s", "atom": "O8", "which_is": "surface O bonded to 3 Hf", "atoms_like_it_with_itself": 3, "bond_lengths_ang": {"Hf": [2.03, 2.07, 2.15]}, "height_over_the_clean_face's_outermost_heavy_atom_ang": -3.3, "binding_energy_eV": {"r²SCAN": 537.51, "HSE06": 537.64, "PBEsol": 537.49}, "shifts": [{"from": "the substrate's own line", "eV": {"r²SCAN": -0.32, "HSE06": -0.31, "PBEsol": -0.35}, "initial-state_part_in_r²SCAN_eV": -0.34, "final-state_part_in_r²SCAN_eV": 0.02}], "in_r²SCAN": {"bader_charge_without_and_with_the_hole_e": [-1.29, -0.78], "range_of_the_like_atoms'_initial-state_shifts_from_this_one_eV": [-0.01, 0.33], "correction_for_the_hole's_images_already_included_eV": 2.54}}, {"line": "F 1s", "atom": "F9", "which_is": "surface F bonded to 2 Hf", "atoms_like_it_with_itself": 1, "bond_lengths_ang": {"Hf": [2.12, 2.23]}, "height_over_the_clean_face's_outermost_heavy_atom_ang": -0.2, "binding_energy_eV": {"r²SCAN": 692.58, "HSE06": 692.62, "PBEsol": 692.39}, "in_r²SCAN": {"bader_charge_without_and_with_the_hole_e": [-0.75, -0.01], "correction_for_the_hole's_images_already_included_eV": 2.76}}, {"line": "F 1s", "atom": "F10", "which_is": "surface F bonded to 2 Hf", "atoms_like_it_with_itself": 1, "bond_lengths_ang": {"Hf": [2.05, 2.08]}, "height_over_the_clean_face's_outermost_heavy_atom_ang": -3.0, "binding_energy_eV": {"r²SCAN": 693.33, "HSE06": 693.39, "PBEsol": 693.08}, "in_r²SCAN": {"bader_charge_without_and_with_the_hole_e": [-0.75, -0.02], "correction_for_the_hole's_images_already_included_eV": 2.56}}], "agreement_of_the_functionals": {"shifts_whose_sign_they_agree_on": 7, "shifts_whose_sign_they_disagree_on": 0, "their_mean_span": "0.15 eV, or 10% of the shifts' mean size"}, "clean_face's_top_atoms'_binding_energies_in_r²SCAN_eV": ["F bonded to Hf, 0.0 Å deep: 690.96", "Hf bonded to 5 F and 3 O, 1.8 Å deep: 24.59", "O bonded to 3 Hf, 1.9 Å deep: 538.40", "F bonded to 2 Hf, 0.9 Å deep: 692.22", "F bonded to 3 Hf, 1.4 Å deep: 693.89", "Hf bonded to 5 F and 4 O, 2.1 Å deep: 25.17", "Hf bonded to 3 O and 4 F, 2.2 Å deep: 24.73", "Hf bonded to 3 F and 4 O, 2.7 Å deep: 24.60"], "structure": {"about": "In Å, with z along the outward normal. The atoms with lines are numbered, and the rest of the species and the slab's nearest atoms follow.", "cell_ang": [[11.87, 0.0, 0.0], [-4.945, 11.033, 0.0], [0.0, 0.0, 27.0]], "atoms": ["Zr1 0.00 0.00 0.00", "N2 -0.48 2.12 -1.14", "C3 -1.75 2.67 -0.60", "N4 -1.06 0.51 1.70", "C5 1.76 -1.53 0.93", "Hf6 -0.39 1.75 -3.26", "F7 0.34 0.03 -2.61", "O8 1.46 3.93 -5.85", "F9 -2.25 0.62 -2.81", "F10 -1.23 3.95 -5.59", "C 2.22 0.70 0.94", "C 2.50 0.21 -0.35", "C 2.22 -1.18 -0.36", "C 1.77 -0.38 1.74", "H 2.35 1.72 1.27", "H 2.88 0.77 -1.19", "H 2.32 -1.84 -1.21", "H 1.46 -2.52 1.24", "H 1.48 -0.32 2.77", "C 0.60 3.08 -0.80", "H -1.70 2.72 0.49", "H -1.92 3.68 -0.98", "H -2.59 2.05 -0.88", "H 0.73 3.15 0.28", "H 0.37 4.08 -1.18", "H 1.56 2.78 -1.23", "C -1.91 -0.37 2.48", "C -0.66 1.64 2.53", "H -1.42 -0.66 3.42", "H -2.86 0.12 2.76", "H -2.15 -1.28 1.93", "H -1.53 2.25 2.82", "H -0.17 1.31 3.46", "H 0.03 2.30 2.00", "C -2.32 -1.45 -0.60", "N -0.91 -1.75 -0.41", "C -0.65 -3.17 -0.55", "H -2.95 -1.97 0.13", "H -2.66 -1.74 -1.60", "H -2.53 -0.37 -0.48", "H -1.02 -3.72 0.33", "H -1.14 -3.57 -1.43", "H 0.42 -3.35 -0.65", "Hf 2.78 3.28 -4.46", "F 0.38 3.60 -3.58", "Hf -3.09 3.39 -4.93", "Hf 0.17 5.46 -5.30", "Hf -3.26 -0.28 -4.45", "Hf 0.92 3.51 -7.89", "F -2.03 3.16 -3.21", "F -1.79 1.48 -4.94", "F 2.99 3.80 -2.62", "F -2.59 7.36 -2.53", "F 3.26 -0.52 -3.02", "O 1.75 1.60 -4.11", "F -1.67 -1.54 -3.72", "F -5.00 7.22 -3.59", "O 0.42 5.59 -7.43", "F -7.45 6.61 -3.40", "O -1.53 6.45 -6.07", "F 1.88 5.61 -3.96", "O -3.18 2.81 -6.81", "F -4.19 1.82 -4.11", "F -3.62 9.11 -4.09", "O 2.91 4.12 -8.17", "O -0.33 1.95 -7.28", "F -0.95 5.98 -3.71"]}, "run_times": ["the ground state of a slab in VASP, in PBEsol and then r²SCAN and then HSE06, with its answer to a field (170 atoms): 5,943 s on 16 vCPUs (AMD EPYC).", "a core hole of a slab in VASP, in PBEsol and then r²SCAN and then HSE06, 10 runs (170 atoms): 2,796 to 3,837 s each on 16 vCPUs (AMD EPYC, Intel Xeon)."]}